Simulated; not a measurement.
{"formula": "Zn2SiO4", "space_group": "I-42d", "property": "point defect", "of": {"defect": "interstitial Zn"}, "method": {"name": "HSE06 supercell at one k-point, with the atoms held where r²SCAN left them after a search in PBEsol, and corrected for its size", "program": "VASP 6.6.1, with our DFT code for the band gap and the permittivities, and pydefect 0.10.1 for the correction", "known_error": "This sort of defect wasn't checked systematically, but donors' levels deeper than 0.1 eV were 0.3 eV from measured ones on average, and anion vacancies' 0.5 eV."}, "notes": ["Charges from +2 to 0 were calculated, in a supercell of 56 atoms whose images lie 9.5 Å apart. There, at one mean-value k-point, away from Γ, VASP relaxed eight defect structures with PBEsol, and then, with r²SCAN, the best at each charge that the defect held. A relaxation stops, often at its first step in the second functional, once it is predicted to gain under 4 meV more in the first or 8 meV in the second, and that gain is counted. One that runs out of steps may have up to 50 meV left. The size correction (after Kumagai and Oba) uses a static permittivity of 8.8 to 9.0 by axis.", "Each charge's spin was chosen in PBEsol, at a k-point that splits degenerate levels, so a higher one may be the true one. Only its likeliest places were calculated, so a lower one may have been missed. Only the nearest neighbours are listed, so longer bonds may be left out.", "The remaining notes are on the crystal's structure and ground state.", "The measured crystal that matches it was made under high pressure, and may be only metastable at normal pressure.", "A real form can lie above another if it is made at high pressure or temperature. DFT can also misrank two forms, as r²SCAN puts rutile above anatase, and hcp Co above bcc.", "The gap in r²SCAN is typically 20 to 30% too narrow, by our tests."], "caution": "Some of these results are doubtful; see the notes after them.", "values": {"host_band_gap_eV": 4.74, "stable_charges": [2, 1, 0], "further_charges_may_be_stable": true, "transition_levels": [{"charges": "+2/+1", "above_valence_band_eV": 3.93, "below_conduction_band_eV": 0.8}, {"charges": "+1/0", "above_valence_band_eV": 4.22, "below_conduction_band_eV": 0.52}]}, "structure": {"cell": {"a": 7.013, "c": 6.441}, "sites": [["Zn", "8d", 0.3438, 0.25, 0.125], ["Si", "4a", 0, 0, 0], ["O", "16e", 0.0151, 0.693, 0.3921]], "relaxed_in": "r²SCAN", "starting_structure": "a measured one from the Crystallography Open Database"}, "ground_state": {"method": "r²SCAN", "program": "our DFT code", "energy_above_hull_meV_per_atom": 16, "magnetic_order": "none"}, "notes_on_the_results": {"notes": ["VASP then ran HSE06 on three of the defect's structures and on the perfect cell, with the atoms held. Those are the states that were stable in r²SCAN or might become so, and the hybrid hasn't tested any other charge. The valence-band top is the perfect cell's highest level, moved by r²SCAN's step from its k-point to the true top, and the gap of 4.7 eV is HSE06's by our DFT code.", "As the Fermi level rises through the gap, the defect's charge goes from +2 to +1, then 0. (+2/+1) lies 3.93 eV above the valence-band top and 0.80 eV below the conduction-band bottom. (+1/0) lies 4.22 eV above the valence-band top and 0.52 eV below the conduction-band bottom. No negative state was found to be stable in the gap.", "Counting from the valence-band top, the study from r²SCAN's energies, in the same gap, has (+2/+1) at 3.84 eV; (+1/0) at 4.09 eV.", "At a charge of +2, it has 4 O at 1.92 to 2.14 Å, and one Zn atom has moved 1.3 Å away from it. At a charge of +1, with one unpaired electron and 37% of the atoms' spin on one Zn, it has 3 O at 1.95 to 2.09 Å, and one Zn atom has moved 1.2 Å away from it. At a charge of 0, it has 3 O at 2.05 to 2.32 Å and 4 Zn at 2.31 to 2.49 Å.", "No run was made at a negative charge, since the search stops where PBEsol shows no level of the defect's own for more electrons, so such a state isn't ruled out.", "HSE06 often makes so wide a gap too narrow, by a few tenths of an eV or, in the widest, by over 2 eV, so levels may lie further from one edge or both than is given, and one just inside the true gap may be missed.", "The remaining notes are on the crystal's structure and ground state.", "The crystal lies 16 meV per atom above another structure of this formula, a measured one (COD 9007627) in space group R-3."]}, "run_times": {"this_property": ["Our DFT code, r²SCAN single point (14 atoms, 4×4×4 k-mesh): 8 s on 4 vCPUs (AMD EPYC).", "Our DFT code, HSE06 single point with band energies (14 atoms, 32 k-points, bands at 1 k-point): 18 s on 16 vCPUs (AMD EPYC).", "Our DFT code, r²SCAN single point with band energies (14 atoms, 5×5×5 k-mesh, bands at 4 k-points): 11 s on 4 vCPUs (AMD EPYC).", "Our DFT code, r²SCAN DFPT Γ-point phonons, permittivity and Born charges with their ground state (14 atoms, 4×4×4 k-mesh, further k-points of its own for the field's response): 22 s on 16 vCPUs (AMD EPYC).", "pydefect, finite-size charge corrections, 10 runs: 2 to 3 s each on 4 vCPUs (Intel Xeon), summing to 22 s.", "Its runs, timed or not, include those on the perfect crystal, and the semilocal search for the defect's structures."]}}